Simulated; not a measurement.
{"property": "how strain changes a hop's barrier", "host": "SiGe ordered as zinc blende", "formula": "SiGe", "defect": "an interstitial Mg", "symbol": "Mg_i", "method": "Plane-wave PAW DFT, in a supercell of 256 sites with one k-point away from Γ, Gaussian smearing of 0.01 eV and no symmetry, at 0 K and without vibrations, dispersion or spin–orbit coupling. The starts are the lowest form and the highest saddle of the lowest path for long-range travel that a search with elastic bands had found in r²SCAN, without strain and with an older build. r²SCAN relaxed the atoms to 0.005 eV/Å without strain, and to 0.01 at each strain of the series. The saddle, to twice those forces, came from a minimum-mode search that tested its curvature and order once but not its ends, and was mostly followed by relaxations across that mode and our own Newton steps along it. HSE06 and PBEsol each moved the atoms again, without strain. Each method has its own lattice and elastic constants, and its cutoff's middle is 450 eV in r²SCAN, 390 eV in HSE06 and 390 eV in PBEsol. Each relaxed cell was searched for lower electronic states. A strained one starts from the unstrained structure and magnetic order, so another form may come lower under strain. Dipoles come from the stress less the perfect supercell's, averaged over the defect's own symmetry. Charged formation energies have Kumagai and Oba's correction, with r²SCAN's static permittivity and its slope in the strain. Their dipoles take the band edge's own slope, in place of the program's estimated offset. A barrier is a plain difference of energies.", "known_error": "This kind missed its check against measurements. The main methods missed five measured migration volumes, all small, by 93% of their mean size on average. Only one was in a host with a gap, germanium, where r²SCAN has the right sign but over twice the size. No saddle's anisotropy was checked. A migration volume can depend on the supercell's size, mostly in oxides and Ge. In r²SCAN a larger supercell changed 13 of 77 migration volumes by over 10% and 0.5 Å³, with a median of 19% among those. Ten of them were among the 32 in oxides, and two among the five in Ge.", "definitions": "Strain and stress are positive in tension. The conventional cell's a lies along x and its b in the plane of x and y, and tensors are listed as xx, yy, zz, yz, xz and xy. The elastic dipole is minus the formation energy's slope in the strain, with the atoms' chemical potentials fixed. The relaxation volume is that energy's slope in the pressure, where 1 Å³ is 6.24 meV/GPa. It's the crystal's change of volume at a fixed number of sites. An atom's listed neighbours are only its nearest, and may leave out bonds that are over about a tenth longer. A charged defect's values depend on where its electrons go, and have the Fermi level tied to the valence band's top unless they name the conduction band. Where a strain splits either edge, dipoles and slopes take its mean. The barrier is the saddle's energy over the lowest form's, which needn't lie beside it, and leaves out the defect's formation. The migration dipole is the saddle's less the mean over the lowest form's orientations, and a positive migration volume means that pressure raises the barrier. Under biaxial strain the crystal is a film on the named plane with a free face, and under uniaxial stress a bar along the named direction with free sides, both by linear elasticity. Slopes are for the printed orientation under each equivalent plane or direction. The series takes at each sign the one that lowers the energy most, as if the defect could turn, and does so for the form and the saddle separately, so it gives the easiest copy of this hop, which needn't be enough for long-range travel. The barrier's slopes hold only while a strain splits the lowest form's orientations by less than kT.", "notes": ["This charge needn't be the stable one at a given Fermi level."], "host_crystal": {"space_group": "F-43m", "a_b_c_Å": {"r²SCAN": [5.547, 5.547, 5.547], "HSE06": [5.551, 5.551, 5.551], "PBEsol": [5.54, 5.54, 5.54]}, "volume_per_atom_Å3": {"r²SCAN": 21.33, "HSE06": 21.38, "PBEsol": 21.25}, "bulk_modulus_GPa": {"r²SCAN": 84, "HSE06": 85, "PBEsol": 81}, "elastic_constants_in_r²SCAN_GPa": {"C11": 149, "C12": 52, "C44": 77}, "band_gap_eV": {"r²SCAN": 0.77, "HSE06": 1.1, "PBEsol": 0.46}, "gap_under_pressure_meV_per_GPa": {"r²SCAN": -17.5, "HSE06": -17.6, "PBEsol": -19.4}}, "lowest_form": {"charge": 2, "net_spin_μB": 0, "structure_in_r²SCAN": {"point_group_within_0.04_Å": "-43m", "in_words": "One Mg lies between the sites, with 4 Ge at 2.55 Å and 6 Si at 2.84 Å.", "nearest_atoms_Å": ["Mg 0.00 0.00 0.00", "Ge -1.47 -1.47 -1.47", "Ge 1.47 1.47 -1.47", "Ge 1.47 -1.47 1.47", "Ge -1.47 1.47 1.47", "Si 0.00 0.00 2.84", "Si 0.00 0.00 -2.84", "Si 0.00 -2.84 0.00", "Si 2.84 0.00 0.00", "Si -2.84 0.00 0.00", "Si 0.00 2.84 0.00"]}, "Bader_charges_and_volumes_in_r²SCAN": "Mg +1.64 e and 5.4 Å³; the perfect host's Ge -0.35 e and 23.4 Å³; the perfect host's Si +0.35 e and 19.2 Å³", "elastic_dipole_eV": {"r²SCAN": [8.8, 8.8, 8.8, 0.0, 0.0, 0.0], "HSE06": [8.6, 8.6, 8.6, 0.0, 0.0, 0.0], "PBEsol": [8.5, 8.5, 8.5, 0.0, 0.0, 0.0]}, "relaxation_volume_Å3": {"r²SCAN": 16.7, "HSE06": 16.1, "PBEsol": 16.8}, "relaxation_volume_with_the_Fermi_level_at_the_conduction_band_Å3": {"r²SCAN": 11.1, "HSE06": 10.5, "PBEsol": 10.6}}, "saddle": {"charge": 2, "net_spin_μB": 0, "structure_in_r²SCAN": {"point_group_within_0.04_Å": "3m", "in_words": "One Mg lies between the sites, with 3 Si at 2.50 Å and 3 Ge at 2.50 Å.", "nearest_atoms_Å": ["Mg 0.00 0.00 0.00", "Si -0.76 -0.76 2.25", "Ge 0.76 0.76 -2.26", "Ge 0.76 -2.26 0.76", "Si 2.25 -0.76 -0.76", "Ge -2.26 0.76 0.76", "Si -0.76 2.25 -0.76"]}, "Bader_charges_and_volumes_in_r²SCAN": "Mg +1.61 e and 5.8 Å³", "elastic_dipole_eV": {"r²SCAN": [11.5, 11.5, 11.5, -2.0, -2.0, -2.0], "HSE06": [11.2, 11.2, 11.2, -2.1, -2.1, -2.1], "PBEsol": [10.9, 10.9, 10.9, -2.0, -2.0, -2.0]}, "relaxation_volume_Å3": {"r²SCAN": 21.8, "HSE06": 21.1, "PBEsol": 21.7}, "relaxation_volume_with_the_Fermi_level_at_the_conduction_band_Å3": {"r²SCAN": 16.2, "HSE06": 15.5, "PBEsol": 15.5}}, "hop": {"largest_moves_between_its_ends": "Mg by (1.4, 1.4, 1.4) Å", "barrier_eV": {"r²SCAN": 0.94, "HSE06": 0.93, "PBEsol": 0.89}, "migration_dipole_eV": {"r²SCAN": [2.7, 2.7, 2.7, -2.0, -2.0, -2.0], "HSE06": [2.7, 2.7, 2.7, -2.1, -2.1, -2.1], "PBEsol": [2.5, 2.5, 2.5, -2.0, -2.0, -2.0]}, "migration_volume_Å3": {"r²SCAN": 5.1, "HSE06": 5.0, "PBEsol": 4.9}, "slopes_of_the_barrier": {"meV_per_%_of_biaxial_strain": {"(0 0 1), (0 1 0), (1 0 0)": {"r²SCAN": -35, "HSE06": -35, "PBEsol": -31}}, "meV_per_%_of_strain_under_uniaxial_stress": {"[1 1 0], [0 1 1], [1 0 1]": {"r²SCAN": 4, "HSE06": 5, "PBEsol": 6}, "[1 -1 0], [1 0 -1], [0 1 -1]": {"r²SCAN": -38, "HSE06": -38, "PBEsol": -35}}}, "classical_rates_with_an_assumed_prefactor_of_1e13_per_s": {"at_400_°C": {"log10_of_hops_per_s": {"r²SCAN": 6.0, "HSE06": 6.0, "PBEsol": 6.3}, "factor_at_1_GPa_of_pressure": {"r²SCAN": 0.58, "HSE06": 0.58, "PBEsol": 0.59}, "range_of_the_methods_in_decades": 0.4}, "at_1000_°C": {"log10_of_hops_per_s": {"r²SCAN": 9.3, "HSE06": 9.3, "PBEsol": 9.5}, "factor_at_1_GPa_of_pressure": {"r²SCAN": 0.75, "HSE06": 0.75, "PBEsol": 0.76}, "range_of_the_methods_in_decades": 0.2}}}, "agreement_of_the_methods": "Each of the defect's volumes and slopes has 3 methods. Of the 7 that aren't close to zero, they agree on every sign, and their range is a median 5% of the largest size.", "series_in_r²SCAN": {"hydrostatic_pressure": {"volume_change_%": [-1.5, 0.0, 1.5], "pressure_GPa": [1.31, 0.0, -1.22], "lowest_form": {"mean_distance_from_Mg_to_its_4_nearest_Ge_Å": [2.537, 2.548, 2.558]}, "saddle": {"mean_distance_from_Mg_to_its_3_nearest_Si_Å": [2.49, 2.501, 2.512]}, "barrier_eV": [0.978, 0.937, 0.897]}, "biaxial_strain_on_(0 0 1)_unless_another_is_named": {"strain_%": [-2.0, -1.0, 0.0, 1.0, 2.0], "stress_GPa": [-3.53, -1.7, 0.0, 1.59, 3.07], "volume_change_per_unit_strain": 1.3, "lowest_form": {"mean_distance_from_Mg_to_its_4_nearest_Ge_Å": [2.53, 2.539, 2.548, 2.557, 2.567]}, "saddle": {"mean_distance_from_Mg_to_its_3_nearest_Si_Å": [2.482, 2.491, 2.501, 2.51, 2.52]}, "barrier_eV": [1.004, 0.971, 0.937, 0.901, 0.865]}, "uniaxial_stress_along_[1 1 0]_unless_another_is_named": {"strain_%": [-1.0, 0.0, 1.0], "stress_GPa": [-1.63, 0.0, 1.55], "volume_change_per_unit_strain": 0.63, "lowest_form": {"mean_distance_from_Mg_to_its_4_nearest_Ge_Å": [2.543, 2.548, 2.552]}, "saddle": {"direction": ["[1 1 0]", null, "[1 -1 0]"], "mean_distance_from_Mg_to_its_3_nearest_Si_Å": [2.499, 2.501, 2.508]}, "barrier_eV": [0.931, 0.937, 0.9]}}, "run_times": ["r²SCAN relaxation and search for lower states of the perfect supercell, in the DFT code (256 atoms): 131 s on 32 vCPUs (AMD EPYC).", "r²SCAN relaxation and search for lower states, in the DFT code (257 atoms): 145 s on 32 vCPUs (AMD EPYC).", "r²SCAN relaxations and searches for lower states under strain of the perfect supercell, in the DFT code, 4 runs (256 atoms): 213 to 426 s each on 32 vCPUs (AMD EPYC).", "r²SCAN relaxations and searches for lower states under strain, in the DFT code (257 atoms): 1,059 s on 32 vCPUs (AMD EPYC).", "r²SCAN saddle search and search for lower states, in the DFT code (257 atoms): 577 s on 32 vCPUs (AMD EPYC).", "r²SCAN saddle searches and searches for lower states under strain, in the DFT code (257 atoms): 1,051 s on 32 vCPUs (AMD EPYC).", "HSE06 relaxation and search for lower states of the perfect supercell, in the DFT code (256 atoms): 55 s on one H200.", "HSE06 relaxation and search for lower states, in the DFT code (257 atoms): 57 s on one H200.", "HSE06 saddle search and search for lower states, in the DFT code (257 atoms): 62 s on one H100.", "PBEsol relaxation and search for lower states of the perfect supercell, in the DFT code (256 atoms): 169 s on 16 vCPUs (AMD EPYC).", "PBEsol relaxation and search for lower states, in the DFT code (257 atoms): 287 s on 16 vCPUs (AMD EPYC).", "PBEsol saddle search and search for lower states, in the DFT code (257 atoms): 198 s on 16 vCPUs (AMD EPYC)."]}